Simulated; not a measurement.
{"formula": "Ba2CeNpO6", "space_group": "Fm-3m", "property": "orbital make-up of the electronic states", "method": {"name": "r²SCAN+U (U = 1 eV on Ce and 1 eV on Np), with Löwdin's projections of the states", "program": "dft", "known_error": "We haven't tested it with a U on an f shell, and without a U another choice of orbitals often changes a share by 10 to 60% of itself, and typically moves a centre by 0.1 eV, or by 0.3 for an early metal's d and 0.7 for a metal's p."}, "notes": ["The DFT code projects the states on free atoms' orbitals, made orthogonal by Löwdin's method, and our own script averages over energy, so counts and shares are approximate.", "A shell's centre is the mean energy of the middle 80% of its filled states, over all its element's atoms, and its marks are the means around their 10% and 90% points. Its count includes its share of the bonds, so a formally empty shell has one too.", "What a shell has below the lowest energy that is counted, as in the 2s bands of N, O and F, is left out, so its count can be short.", "Energies are from the valence-band top, and states are counted down to −12 eV, or −17 for Ba 5p. A shell may have gaps between its marks, so its centre is a mean and needn't be a level. Weight in a distant band can pull a mark far out, and the centre too.", "The U lowers the filled states of the shell that it acts on and raises the empty ones, so these figures depend on its size.", "In reality the 5f states of Np are much changed by spin–orbit coupling and by correlation, which are left out, so their figures are only a rough guide.", "The shares of the highest filled and the lowest empty state are means over any states that are degenerate with them. Those within 0.3 eV can differ, since a flatter band nearby can outweigh that state.", "The rest of the states lies in shells that aren't named, such as most elements' outer s, or in no orbital, as between the atoms. Most metals' empty p shells aren't projected on, so their neighbours' counts and shares take in part of that weight.", "The empty d shell of Ba is projected on for the shares, and not for the counts.", "The d shells of Ba, Ce and Np are wide enough to take in part of the neighbours' states, so their weight in the filled states can be too high.", "These states are calculated without spin–orbit coupling, which would split Ba 5p and Ce 4f.", "The remaining notes are on the crystal's structure and ground state.", "The ground state's moments on neptunium are the spins alone, without the orbital moments that spin–orbit coupling brings. The real moments on neptunium, and their order, may be quite different, or they may vanish.", "In our tests on UO₂, CeO₂ and CeF₃, the gap in r²SCAN+U was about 1 to 3 eV too narrow (against the measured gaps in Chen and Kaltsoyannis, J. Phys. Chem. C 126, 11426, 2022; Lukens et al., Chemical Science, 2023; and Itoh et al., Journal of Luminescence, 2009).", "With spin–orbit coupling a gap in r²SCAN+U is usually too narrow, so it needn't be nearer the real one than the gap without.", "r²SCAN+U can choose the wrong magnetic order, or give one to a crystal that really has none."], "caution": "The crystal's structure or ground state is in some doubt; see the notes after the results.", "structure": {"cell": {"a": 8.887}, "sites": [["Ba", "8c", 0.25, 0.25, 0.25], ["Ce", "4a", 0, 0, 0], ["Np", "4b", 0.5, 0.5, 0.5], ["O", "24e", 0.2507, 0, 0]], "relaxed_in": "r²SCAN+U (U = 1 eV on Ce and 1 eV on Np)", "starting_structure": "a guess, made by putting other elements into another crystal's structure, and relaxing or resizing it with learned potentials"}, "values": {"filled_shells": {"Ba 5p": {"electrons_per_atom": 5.9, "centre_eV": -13.44, "lower_mark_eV": -13.6, "upper_mark_eV": -13.3}, "Ce 5d": {"electrons_per_atom": 1.5, "centre_eV": -4.22, "lower_mark_eV": -4.9, "upper_mark_eV": -3.1}, "Ce 4f": {"electrons_per_atom": 0.9, "centre_eV": -2.78, "lower_mark_eV": -3.8, "upper_mark_eV": -1.5}, "Np 6d": {"electrons_per_atom": 1.5, "centre_eV": -4.22, "lower_mark_eV": -4.9, "upper_mark_eV": -3.4}, "Np 5f": {"electrons_per_atom": 3.8, "centre_eV": -0.99, "lower_mark_eV": -3.6, "upper_mark_eV": -0.1}, "O 2p": {"electrons_per_atom": 4.8, "centre_eV": -3.36, "lower_mark_eV": -4.6, "upper_mark_eV": -2.2}}, "shares_within_0.3_eV_of_the_valence_band_top_percent": {"Np 5f": 84, "O 2p": 11, "Ce 4f": 2, "Ba 5d": 1, "Ce 5d": 1, "the rest": 1}, "shares_within_0.3_eV_of_the_conduction_band_bottom_percent": {"Ce 4f": 96, "O 2p": 2, "Np 5f": 1, "Ba 5d": 1, "Np 6d": 1}, "shares_of_the_highest_filled_state_percent": {"Np 5f": 79, "O 2p": 21, "the rest": 1}, "shares_of_the_lowest_empty_state_percent": {"Ce 4f": 99, "Ba 5d": 1}, "other_spins_edge_below_the_valence_band_top_eV": 1.74, "other_spins_edge_above_the_conduction_band_bottom_eV": 0.0, "top_and_bottom_have_opposite_spins": true}, "ground_state": {"method": "r²SCAN+U", "program": "dft", "energy_above_hull_meV_per_atom": 45, "magnetic_order": "ferromagnetic", "kind_of_order_is_decided_in_this_method": false}, "notes_on_the_results": {"notes": ["The highest energy at which Ba 5p holds most of the states is −13.32 eV, and the next band begins 8.10 eV above that.", "The remaining notes are on the crystal's structure and ground state.", "The magnetic order is undecided, since the lowest states are too close to rank with confidence.", "The gap depends on the order: in r²SCAN+U and on the same k-points, another state, with opposed spins and no net moment, has a gap that is 0.10 eV wider.", "The electrons with a U may settle in several states, and this is the lowest that a search found in this cell."]}, "run_times": {"this_property": ["r²SCAN+U single point with density of states, 2 runs (10 atoms, 5×5×5 k-mesh, 11×11×11 k-mesh for the density of states, spin-polarised): 28 to 30 s each on 16 vCPUs (Intel Xeon).", "Of these, the runs added for the analysis of the shells (methods run: r²SCAN+U) used 8.0 vCPU-minutes.", "Of these, the runs added for the analysis of the band edges (methods run: r²SCAN+U) used 7.5 vCPU-minutes.", "A calculation may also rest on runs that weren't added for it."]}}